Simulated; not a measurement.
{"formula": "Cs3As", "space_group": "P6_3cm", "property": "the gap and the moments in HISS, a hybrid with two range separations", "method": {"name": "a middle-range hybrid, starting from the crystal as relaxed in r²SCAN+rVV10", "program": "dft", "run_in": "HISS", "in_general": "HISS has exact exchange only at middle range (Lucero et al., 2012). Spin–orbit coupling and zero-point motion are left out. Allowing for those, in our tests it usually beat HSE06 in main-group semiconductors above 1.5 eV (tetrahedral ones mostly within 0.3), copper and silver halides, and wide-gap ionic crystals, though there it stays too narrow. Narrower gaps were too wide, and transition-metal oxides' by up to 3 eV. The DFT code gives the levels and the moments, and our own scripts find the band edges among them.", "caveats": ["The authors of HISS fitted its three parameters partly to the band gaps of a small set of solids, and this crystal may have been among them."]}, "notes": ["The DFT code calculated the crystal as relaxed in r²SCAN+rVV10, with no atom moved, in HISS, which has exact exchange only at middle range, on PBE: at most 36%, where two electrons are 0.8 Å apart, and none where they meet or are far apart."], "structure": {"cell": {"a": 10.652, "c": 11.097}, "sites": [["Cs", "2a", 0, 0, 0], ["Cs", "4b", "1/3", "2/3", 0.1554], ["Cs", "6c", 0.29, 0, 0.2556], ["Cs", "6c", 0.3705, 0, 0.926], ["As", "6c", 0.3271, 0, 0.5894]], "relaxed_in": "r²SCAN+rVV10", "starting_structure": "a measured one from the Crystallography Open Database"}, "values": {"band_gap_by_HISS_in_eV": 0.82, "excess_of_the_least_direct_gap_over_the_band_gap_by_HISS_in_eV": 0.03}, "notes_on_the_results": {"notes": ["Band gap (HISS): 0.82 eV, indirect, from M to Γ. The least direct gap is 0.86 eV, at Γ. r²SCAN+rVV10's own gap is 0.39 eV, from a point near k = (0.25, 0, 0) to Γ, and its least direct gap is 0.40 eV. Here k is in the reciprocal axes of the conventional cell."]}, "run_times": {"this_calculation": ["HISS single point with band energies (24 atoms, 2×2×2 k-mesh, bands at 4 k-points): 2.3 min on 32 vCPUs (AMD EPYC)."]}}